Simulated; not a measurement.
{"step": "the O vacancy + H₂ → 2 H on its cations", "site": "a vacancy of O", "place": "5.1 Å into the amorphous Al₂O₃ from interface 2, amorphous InGaZn₄O₇ over amorphous Al₂O₃", "stack": "amorphous Al₂O₃ on amorphous InGaZn₄O₇", "series": ["the reactions of one O vacancy (at O210, a vacancy of O) in a stack of amorphous Al₂O₃ on amorphous InGaZn₄O₇, by the reagent", "the step the O vacancy + H₂ → 2 H on its cations, at the O vacancy of amorphous Al₂O₃ in a stack of amorphous Al₂O₃ on amorphous InGaZn₄O₇, by its depth at interface 2, amorphous InGaZn₄O₇ over amorphous Al₂O₃"], "model": "The clean cell has 273 atoms and is 11.0 × 11.0 Å in the plane. It repeats 14 Å of amorphous InGaZn₄O₇ and 11 Å of amorphous Al₂O₃, with no vacuum. The periodic stack has 14 Å of amorphous InGaZn₄O₇ and 11 Å of amorphous Al₂O₃, with two abrupt interfaces and no hydrogen. Both glasses were melted and quenched together, with walls to keep their cations from mixing, on the learned potential NEP89, and then annealed on the learned potential PET-MAD, while a restraint kept the layers from polarising along the normal. This one was chosen from 10 that r²SCAN relaxed, by their energies, gaps, built-in fields and odd coordinations. r²SCAN aged it by keeping whichever of 490 local disturbances lowered it, and relaxed its atoms and its period at a fixed area. The disorder of so small a cell leaves a built-in field of about 0.6 V/nm in the amorphous Al₂O₃, in r²SCAN. It is one model of many possible local structures.", "method": "Plane-wave PAW DFT in our DFT code, with waves that fade out about a cutoff of 510 eV and end at 561, the one k-point (¼, ¼, ¼) and 0.01 eV of Gaussian smearing. A model of springs sketched routes for this step, with its possible partners and the sides from which they meet. A learned potential followed those, and proposed 2 routes. The meta-GGA r²SCAN took a single point at each one's top, and relaxed the ends of each, with all atoms free in a fixed lattice. It ran a climbing-image nudged elastic band of five inner images on 1 of them. The values in the screened hybrid HSE06, the double range-separated hybrid HISS, r²SCAN+rVV10 and the GGA RPBE are single points on r²SCAN's structures. The periodic images of each stage's fitted dipole are removed by this study's own model of layered dielectrics. Every functional's start, top and end were solved with a search for lower electronic states. This is one step at one site of one model, and another mechanism can be lower. The energies have no vibrations, tunnelling or temperature.", "known_errors": "Against 10 measured activation energies of H₂'s reaction with dangling bonds and of the H's loss, with zero-point terms, HSE06 was 0.35 eV off on average (16% of their size). That missed our marks, but beat predicting no change between like cases. The others' mean misses were: HISS 0.36 eV (17%), r²SCAN 0.39 eV (18%). At the Si and Ge of a channel, its barriers counted from H₂ in the gas were on average 0.33 eV too low (21%), and its energies to free an H atom 0.48 eV too high (18%). Some of the measured barriers count from H₂ dissolved in the oxide, which could move that first error by 0.1 eV (6%) either way. Those are all in Si, SiGe, SiC or SiO₂, and no other material's, passivant's or step's energy was checked. In 162 cases drawn at random, a wider search from another seed found a top over 0.1 eV lower in r²SCAN for 11, by up to 1.05 eV (65% of its barrier). In 124 cases, VASP's r²SCAN barrier on the same structures differed by 0.01 eV on average (0.9%). A site alone was relaxed once from the clean stack's structure, with no search for lower forms. ", "notes": ["The hybrids' values are single points on r²SCAN's path.", "In HSE06, HISS, r²SCAN, r²SCAN+rVV10 and RPBE the start has two electrons in the stack's own bands, or on atoms further from the site. Its energy then may depend on this thin cell, so no barrier or reaction energy uses it.", "In HSE06, HISS, r²SCAN, r²SCAN+rVV10 and RPBE the top has an electron in the stack's own bands, or on atoms further from the site. Its energy then may depend on this thin cell, so no barrier or reaction energy uses it."], "conventions": "The reaction energy is the end's less the start's. Each is this route's own local minimum, with the reactants or the products side by side, and their lowest form can lie well under it. Atoms keep their numbers in the clean stack, but for added ones and the site's own H, which follow those, and z runs across the layers. Each near atom is given in one periodic image, so a bond may cross the cell's edge. An IAO charge is an atom's charge in our DFT code's intrinsic atomic orbitals.", "bonds_in_r²SCAN": {"broken": ["Zn34–O143", "Zn43–O89", "H274–H275"], "formed": ["Al165–H274"]}, "eV over the neutral site alone and H₂ in the gas": {"end": {"HSE06": -0.76, "HISS": -0.96, "r²SCAN": -0.88, "r²SCAN+rVV10": -0.97, "RPBE": -0.32}}, "paths": {"r²SCAN": {"note": "These energies are of the electronic state that the band followed. With the atoms unmoved, the search for lower states lowered the top by 0.43 eV. Only the start, top and end were searched.", "distance_along_it_angstrom": [0.0, 0.96, 1.95, 2.51, 3.4, 4.2, 4.97], "uncorrected_energy_eV": [0.0, 0.0], "lengths_angstrom": {"Zn34–O143": [2.26, 2.28, 2.26, 2.3, 2.46, 2.55, 2.65], "Zn43–O89": [2.17, 2.17, 2.17, 2.18, 2.25, 2.31, 2.53], "Al151–H275": [3.01, 3.32, 2.55, 2.54, 2.79, 3.08, 3.28], "Al155–H274": [1.87, 2.06, 2.0, 1.94, 1.71, 1.69, 1.68], "Al165–H274": [3.36, 3.49, 3.37, 2.94, 2.23, 1.71, 1.75], "H274–H275": [0.77, 0.76, 0.77, 0.76, 1.17, 2.07, 2.33]}}}, "hydrogen's_vibrations_in_r²SCAN": {"moving_atoms_with_all_others_held": ["H274", "H275"], "harmonic_modes_per_cm": {"start": [362, 469, 619, 805, 1150, 3953], "top": ["949i", 432, 730, 835, 1428, 1546], "end": [788, 833, 1119, 1392, 1516, 1764]}, "zero_point_energy_to_add_eV": {"barrier": {"H": -0.148, "D": -0.105}, "reverse_barrier": {"H": -0.151, "D": -0.107}, "reaction_energy": {"H": 0.003, "D": 0.002}}}, "electrons_in_HSE06": {"gap of amorphous InGaZn₄O₇, eV": 2.47, "start": {"iao_charges": {"H274": 0.01, "H275": 0.15, "Al155": 1.33, "Al165": 1.34, "Al151": 1.36}}, "top": {"iao_charges": {"H274": -0.09, "H275": -0.04, "Al155": 1.15, "Al165": 1.28, "Al151": 1.35}, "hirshfeld_spins": {"H275": -0.26, "H274": -0.17, "Al155": -0.15, "Al165": -0.09}}, "end": {"iao_charges": {"H274": -0.25, "H275": -0.27, "Al155": 1.11, "Al165": 1.25, "Al151": 1.36}, "localised orbitals over the valence edge of amorphous InGaZn₄O₇": [{"eV": 0.71, "spin": "both", "filling": 1.0, "largest_shares": {"H275": 0.4, "H274": 0.09, "O234": 0.07, "O209": 0.07}}]}}, "ends_in_r²SCAN": {"start": [{"atom": "H274", "bonds_angstrom": {"H275": 0.77, "Al155": 1.867}, "bond_angles_degrees": [86.9]}, {"atom": "H275", "bonds_angstrom": {"H274": 0.77}}, {"atom": "Al155", "bonds_angstrom": {"O201": 1.702, "O218": 1.704, "O270": 1.711, "H274": 1.867}, "bond_angles_degrees": [95.9, 102.6, 109.9, 111.3, 112.1, 123.5]}, {"atom": "Al165", "bonds_angstrom": {"O254": 1.692, "O107": 1.745, "O201": 1.746, "O100": 1.799}, "bond_angles_degrees": [96.6, 102.8, 104.3, 114.5, 116.9, 121.2]}, {"atom": "Al151", "bonds_angstrom": {"O206": 1.744, "O225": 1.796, "O100": 1.798, "O209": 1.833}, "bond_angles_degrees": [86.8, 103.1, 113.0, 113.8, 115.4, 121.4]}], "end": [{"atom": "H274", "bonds_angstrom": {"Al155": 1.679, "Al165": 1.752}, "bond_angles_degrees": [101.5]}, {"atom": "H275", "bonds_angstrom": {"Al155": 1.699}}, {"atom": "Al155", "bonds_angstrom": {"H274": 1.679, "H275": 1.699, "O218": 1.78, "O270": 1.805, "O201": 1.847}}, {"atom": "Al165", "bonds_angstrom": {"O254": 1.752, "H274": 1.752, "O107": 1.793, "O201": 1.801, "O100": 1.893}}, {"atom": "Al151", "bonds_angstrom": {"O206": 1.756, "O100": 1.797, "O209": 1.809, "O225": 1.832}, "bond_angles_degrees": [88.5, 95.9, 106.6, 114.7, 118.6, 130.6]}]}, "near_atoms_in_r²SCAN_angstrom": {"start": {"H275": [0.45, -0.18, 0.29], "H274": [-0.27, -0.05, 0.04], "Al155": [-0.09, 1.68, 0.72], "O209": [-2.28, -0.17, -0.31], "O206": [-1.0, -2.25, -0.01], "O218": [1.55, 1.54, 1.14], "Al164": [-1.68, -1.38, -1.63], "O207": [1.93, -1.5, 0.98], "O270": [-0.66, 2.64, -0.58], "Al151": [-2.18, -1.45, 1.0], "O234": [1.23, 1.38, -2.02], "O261": [-0.02, -1.38, -2.44], "Al148": [-0.34, 2.19, -2.26], "Al147": [2.93, 0.13, 1.27], "O201": [-1.06, 1.93, 2.09], "Al192": [1.13, -0.13, -3.01], "Al165": [-1.17, 0.6, 3.21], "O100": [-1.56, -1.07, 2.64], "O87": [-1.06, 1.02, -3.27], "Al182": [2.03, 3.28, 1.39], "O107": [0.32, 0.72, 4.11], "Al158": [-1.23, 4.32, 0.09], "O225": [-3.81, -2.21, 0.95], "O227": [0.47, 4.3, 1.21], "O233": [-4.32, 0.28, 2.12], "O254": [-2.58, 1.11, 3.99], "Al169": [-1.24, -2.14, 4.18], "Al173": [0.64, 2.45, 4.53], "Al153": [-5.03, -0.91, 1.0], "O132": [-1.07, 3.0, 4.58], "Zn43": [3.03, 0.18, 6.87], "Zn34": [5.17, -3.49, -5.22], "O89": [1.78, 0.74, 8.55], "O143": [4.67, -3.58, -7.43]}, "top, those over 0.1 Å from the start": {"H275": [0.0, 0.0, 0.0], "H274": [-0.27, -0.11, 1.13], "Al155": [-0.12, 1.54, 0.72], "O201": [-1.0, 2.08, 2.15], "Al165": [-1.12, 0.56, 3.08], "O100": [-1.68, -1.16, 2.73], "O254": [-2.51, 1.04, 3.98], "Zn34": [5.2, -3.52, -5.11]}, "end, those over 0.1 Å from the start": {"H275": [-0.26, 0.51, -0.8], "H274": [-0.45, -0.01, 1.46], "Al155": [-0.21, 1.43, 0.63], "O209": [-2.45, -0.22, -0.26], "Al164": [-1.58, -1.3, -1.53], "O270": [-0.59, 2.79, -0.49], "O234": [1.36, 1.5, -2.22], "Al148": [-0.31, 2.09, -2.1], "Al147": [2.83, 0.18, 1.21], "O201": [-0.97, 2.16, 2.14], "Al165": [-1.11, 0.57, 2.98], "O100": [-1.76, -1.2, 2.79], "O87": [-0.95, 0.99, -3.32], "Al182": [1.94, 3.3, 1.32], "Al158": [-1.17, 4.39, 0.14], "O227": [0.5, 4.47, 1.22], "O254": [-2.5, 1.02, 3.95], "Zn43": [3.18, 0.03, 6.64], "Zn34": [5.24, -3.54, -5.03], "O143": [4.62, -3.61, -7.6]}}, "run_times": ["r²SCAN relaxation in our DFT code (273 atoms): 41 s on 16 vCPUs (AMD EPYC).", "r²SCAN single point with a search for lower states in our DFT code, 5 runs (272 to 274 atoms): 141 to 701 s each on 16 vCPUs (AMD EPYC, Intel Xeon).", "sketches of the reaction's routes from a model of springs: 4 s on 2 vCPUs (AMD EPYC).", "searches for saddles and their ends with a learned potential, and not DFT (274 atoms): 63 s on one shared H100.", "r²SCAN single point in our DFT code, 2 runs (274 atoms): 111 to 173 s each on 16 vCPUs (Intel Xeon).", "r²SCAN relaxation of a reaction's end in our DFT code, 5 runs (272 to 274 atoms): 112 to 339 s each on 16 vCPUs (AMD EPYC, Intel Xeon).", "r²SCAN elastic band in our DFT code (274 atoms): 4,146 s on 16 vCPUs (Intel Xeon).", "HSE06 single point with a search for lower states in our DFT code, 5 runs (272 to 274 atoms): 34 to 62 s each on one H200.", "HISS single point with a search for lower states in our DFT code, 5 runs (272 to 274 atoms): 55 to 92 s each on one H200.", "RPBE single point with a search for lower states in our DFT code, 5 runs (272 to 274 atoms): 134 to 363 s each on 16 vCPUs (AMD EPYC, Intel Xeon).", "r²SCAN+rVV10 single point with a search for lower states in our DFT code, 5 runs (272 to 274 atoms): 143 to 434 s each on 16 vCPUs (AMD EPYC, Intel Xeon).", "r²SCAN displacements of hydrogen in our DFT code, 3 runs (274 atoms): 428 to 1,063 s each on 16 vCPUs (AMD EPYC, Intel Xeon)."]}